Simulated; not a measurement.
{"material": "amorphous SiO₂/largely crystalline HfO₂ with an oxide layer of 75% Tl and 25% Ti", "family": "dipole layers between amorphous silica and largely crystalline hafnia", "design": {"dopant": "Tl", "codopant": "Ti", "share": 25}, "added_cations_1e14_per_cm2": {"Ti": 1.81, "Tl": 5.44}, "method": "Learned potentials made this structure. NEP89 quenched the two films, and PET-MAD relaxed them, and then, with every mass set to 25 u, melted the middle of the stack at 5000 K, held it at 3200 K for 4.5 ps, cooled it to 1400 K in 9 ps and then to 100 K, and relaxed it. r²SCAN at 500 eV (PAW, Γ point, dipole correction) then relaxed it for up to 12 steps, towards 0.12 eV/Å. Atoms tagged 0 stayed where the potentials put them, and those tagged 2 moved as one body. The undoped stacks' and crystalline oxides' values were calculated beforehand in the DFT code, with the same PAW files. A threshold shift is the vacuum step of a blank, which is the same stack with a layer of HfO₂, less this stack's.", "check_against_measurements": "This method missed its check: for six elements, differences between mean shifts were 0.32 V off, where 0.25 was allowed and predicting no change gives 0.44. That supports a large change's direction, and not its size. The other quantities are unchecked. Measured with Ti alone, in other stacks: about +0.25 V for 1 nm of its oxide (Maeng et al., Applied Physics Letters 96, 082905, 2010). No measured shift was compared for Tl.", "limits": "There is no silicon channel, gate metal or fixed charge, and the layer was put at the interface by hand. The potentials have no explicit long-range electrostatics. PET-MAD's energies favour large dipoles more than r²SCAN's do, so it probably exaggerates differences between layers. The slab's free faces can set its gap. The melt's height is fixed by an assumed volume for each oxide, which the added thickness mostly repeats.", "note": "This is one small glass. Its step scatters from glass to glass by 0.6 to 1.2 V, depending on the layer, so only the mean of many is a prediction. A state's shares are as the DFT code divides it among the atoms, and another division would give other shares.", "zero_of_the_shifts": "The blank only adds HfO₂ to HfO₂, which should shift nothing, yet its vacuum step lies 0.26 ± 0.05 V from that of the stack with no layer, for an unknown cause. So the zero of these shifts is unsure by about that much, and those from the blank were mostly more negative than the measured ones.", "threshold_shift_of_all_cells_V": {"mean": -0.962, "standard_error": 0.072, "cells": 125, "mean_from_the_stack_with_no_layer": -0.69}, "r2SCAN": {"vacuum_step_hafnia_less_silica_eV": -1.361, "slab_gap_eV": 2.986, "highest_filled_state_shares": {"Si": 0.04, "O": 0.6, "Hf": 0.0, "Ti": 0.0, "Tl": 0.36}, "lowest_empty_state_shares": {"Si": 0.01, "O": 0.28, "Hf": 0.02, "Ti": 0.03, "Tl": 0.66}, "threshold_shift_V": -0.24, "largest_force_left_eV_per_angstrom": 0.119, "dopants": {"Ti": {"effective_coordination_number": 4.11, "oxygen_bond_angstrom": 1.838, "share_of_its_oxygens_on_Si": 0.33, "share_of_its_oxygens_on_Hf": 0.56}, "Tl": {"effective_coordination_number": 2.6, "oxygen_bond_angstrom": 2.557, "share_of_its_oxygens_on_Si": 0.69, "share_of_its_oxygens_on_Hf": 0.31}}, "Si_O_Si_bridges": 43, "oxygens_on_one_Si": 10, "O_O_bonds": 0}, "structure_from_the_learned_potentials": {"cell_angstrom": [10.5, 10.5, 29.0], "elements": "Si Si Si Si O Si O O O O O O O O Si O Si O O O O Si Si O Si O Si Si O Si O Si O O Si O O Si Si O Si O O O Si O Si O O O O O O O O Si O O O Si O O O O O O Si O O O Si O O O O Hf Hf Hf O O Hf O Hf O Hf O O Hf O O Hf Hf O O Hf Hf O O Hf Hf O O O O Hf O O Hf O Hf O O Hf O O O O O O O Hf O O O O Hf Hf O O O O O Hf Hf O O O O O O O O Hf Hf Ti Tl O Tl O O Tl O Ti O Tl O O Tl Tl", "tags": "101101010100101010011001100100000010100100011100110111110010110101011110122222222111122111122121111111221112212121212212111211212211122212122222111111111111111", "positions_angstrom": [[5.207, 1.899, 13.901], [0.029, 0.477, 6.23], [5.621, 1.362, 10.976], [1.898, 0.415, 9.809], [0.359, 4.674, 5.591], [8.561, 1.55, 10.56], [9.82, 3.483, 7.613], [1.21, 3.595, 12.124], [0.684, 6.24, 7.801], [5.093, 0.555, 14.914], [0.181, 1.954, 5.579], [3.672, 9.9, 7.882], [0.558, 5.043, 10.096], [10.15, 7.222, 5.602], [4.471, 3.918, 9.513], [7.643, 7.976, 5.68], [10.324, 6.214, 9.202], [6.54, 6.491, 7.478], [8.519, 3.264, 5.31], [7.18, 1.352, 11.381], [8.852, 1.936, 15.197], [5.299, 6.483, 8.49], [2.772, 0.63, 7.281], [2.326, 5.962, 11.932], [7.956, 3.233, 14.694], [7.267, 3.893, 7.532], [9.726, 9.904, 8.751], [1.813, 4.724, 11.076], [4.418, 3.445, 7.981], [9.18, 8.419, 6.106], [9.658, 9.838, 5.431], [4.358, 3.107, 6.411], [4.987, 6.878, 5.399], [2.139, 1.494, 8.509], [1.112, 0.148, 14.577], [1.559, 10.446, 6.438], [4.335, 2.888, 14.835], [0.732, 6.16, 6.17], [6.57, 6.749, 5.89], [5.054, 8.007, 9.204], [3.713, 6.039, 6.062], [9.44, 8.628, 7.725], [3.912, 6.239, 7.666], [5.281, 2.762, 10.285], [4.354, 9.484, 9.315], [4.768, 8.607, 13.804], [8.556, 4.02, 8.487], [9.779, 0.637, 7.675], [4.825, 1.357, 12.414], [7.926, 9.216, 16.212], [2.232, 6.563, 5.669], [1.745, 1.286, 11.124], [5.358, 5.313, 9.61], [0.981, 1.475, 13.636], [8.407, 2.94, 9.708], [0.759, 2.048, 12.152], [7.074, 5.351, 5.239], [8.817, 5.601, 8.81], [9.756, 1.766, 11.618], [9.993, 3.36, 6.002], [10.12, 7.506, 10.088], [5.396, 0.075, 9.986], [3.708, 4.437, 5.714], [0.676, 9.924, 9.463], [3.584, 1.677, 6.322], [10.439, 9.613, 14.154], [7.146, 3.866, 5.908], [3.025, 4.08, 10.179], [3.039, 9.79, 10.237], [8.694, 0.077, 9.827], [4.133, 9.626, 14.842], [5.812, 2.971, 5.677], [4.048, 2.629, 20.002], [0.633, 6.58, 23.708], [7.636, 6.58, 23.701], [4.136, 10.461, 22.23], [5.885, 2.626, 23.331], [7.636, 10.463, 22.232], [5.886, 4.096, 21.938], [9.388, 6.625, 21.745], [9.385, 2.626, 23.337], [8.966, 7.144, 14.475], [4.274, 9.462, 18.339], [2.11, 5.341, 17.93], [0.459, 9.397, 18.351], [5.887, 6.624, 21.745], [9.386, 4.097, 21.947], [5.798, 1.818, 19.693], [0.864, 7.762, 19.453], [6.244, 5.797, 17.875], [7.599, 9.729, 18.124], [7.636, 5.211, 22.228], [7.632, 3.774, 23.758], [0.568, 5.315, 20.105], [0.636, 5.213, 22.233], [7.529, 4.248, 18.124], [4.28, 0.12, 20.07], [7.658, 0.335, 19.971], [0.518, 4.226, 18.139], [2.508, 1.446, 19.563], [2.334, 10.07, 18.456], [9.208, 2.88, 17.956], [2.382, 1.377, 21.748], [2.384, 9.349, 21.947], [9.339, 1.636, 19.659], [0.454, 0.212, 20.101], [0.608, 3.324, 16.338], [0.634, 10.464, 22.234], [5.887, 1.374, 21.748], [5.713, 6.646, 19.549], [2.382, 6.628, 21.75], [5.805, 3.084, 17.937], [4.136, 5.212, 22.229], [6.163, 8.524, 18.83], [4.137, 6.578, 23.703], [5.786, 0.521, 17.876], [9.385, 9.348, 21.942], [4.136, 3.771, 23.756], [3.149, 1.852, 17.612], [5.886, 9.346, 21.941], [4.745, 2.024, 16.672], [9.435, 0.415, 17.95], [7.629, 5.73, 20.039], [0.635, 1.331, 23.708], [8.752, 4.167, 13.671], [9.5, 6.7, 19.645], [2.385, 2.625, 23.334], [7.504, 4.033, 16.041], [7.634, 9.022, 23.758], [0.632, 9.023, 23.759], [8.956, 8.475, 18.932], [9.37, 5.466, 18.047], [2.411, 6.36, 19.571], [2.384, 7.876, 23.335], [4.136, 9.02, 23.758], [0.636, 3.774, 23.761], [0.172, 8.296, 16.69], [7.636, 1.331, 23.707], [4.178, 5.445, 20.147], [4.135, 1.329, 23.703], [2.386, 4.098, 21.945], [9.385, 1.377, 21.751], [5.886, 7.874, 23.331], [9.384, 7.875, 23.331], [10.051, 1.873, 16.503], [1.11, 8.186, 11.858], [6.703, 2.489, 13.924], [6.948, 9.107, 12.984], [4.172, 9.162, 16.38], [3.841, 7.662, 19.031], [8.172, 5.854, 12.051], [2.621, 10.078, 14.427], [9.47, 8.564, 15.372], [0.82, 2.63, 19.36], [0.263, 5.251, 14.521], [7.572, 2.926, 19.8], [0.812, 0.55, 16.129], [6.562, 6.53, 15.503], [3.488, 6.083, 14.018]]}, "structure_after_r2SCAN": {"cell_angstrom": [10.5, 10.5, 29.0], "elements": "Si Si Si Si O Si O O O O O O O O Si O Si O O O O Si Si O Si O Si Si O Si O Si O O Si O O Si Si O Si O O O Si O Si O O O O O O O O Si O O O Si O O O O O O Si O O O Si O O O O Hf Hf Hf O O Hf O Hf O Hf O O Hf O O Hf Hf O O Hf Hf O O Hf Hf O O O O Hf O O Hf O Hf O O Hf O O O O O O O Hf O O O O Hf Hf O O O O O Hf Hf O O O O O O O O Hf Hf Ti Tl O Tl O O Tl O Ti O Tl O O Tl Tl", "tags": "101101010100101010011001100100000010100100011100110111110010110101011110122222222111122111122121111111221112212121212212111211212211122212122222111111111111111", "positions_angstrom": [[5.1, 1.82, 13.823], [0.029, 0.477, 6.23], [5.609, 1.346, 10.933], [1.902, 0.408, 9.802], [0.359, 4.674, 5.591], [8.538, 1.534, 10.54], [9.82, 3.483, 7.613], [1.18, 3.561, 12.103], [0.684, 6.24, 7.801], [5.02, 0.444, 14.801], [0.181, 1.954, 5.579], [3.672, 9.9, 7.882], [0.546, 4.996, 10.069], [10.15, 7.222, 5.602], [4.47, 3.914, 9.509], [7.643, 7.976, 5.68], [10.326, 6.194, 9.199], [6.54, 6.491, 7.478], [8.519, 3.264, 5.31], [7.16, 1.332, 11.36], [8.652, 1.732, 15.131], [5.299, 6.483, 8.49], [2.772, 0.63, 7.281], [2.303, 5.92, 11.904], [7.863, 3.104, 14.633], [7.267, 3.893, 7.532], [9.726, 9.904, 8.751], [1.794, 4.682, 11.052], [4.418, 3.445, 7.981], [9.18, 8.419, 6.106], [9.658, 9.838, 5.431], [4.358, 3.107, 6.411], [4.987, 6.878, 5.399], [2.139, 1.494, 8.509], [1.019, 0.059, 14.499], [1.559, 10.446, 6.438], [4.188, 2.764, 14.762], [0.732, 6.16, 6.17], [6.57, 6.749, 5.89], [5.049, 8.001, 9.205], [3.713, 6.039, 6.062], [9.44, 8.628, 7.725], [3.912, 6.239, 7.666], [5.29, 2.761, 10.271], [4.354, 9.478, 9.305], [4.679, 8.524, 13.664], [8.556, 4.02, 8.487], [9.779, 0.637, 7.675], [4.754, 1.29, 12.331], [7.825, 9.004, 16.092], [2.232, 6.563, 5.669], [1.727, 1.259, 11.126], [5.351, 5.31, 9.606], [0.897, 1.43, 13.621], [8.396, 2.927, 9.695], [0.724, 2.015, 12.134], [7.074, 5.351, 5.239], [8.817, 5.601, 8.81], [9.729, 1.741, 11.596], [9.993, 3.36, 6.002], [10.144, 7.486, 10.088], [5.405, 0.078, 9.924], [3.708, 4.437, 5.714], [0.683, 9.919, 9.445], [3.584, 1.677, 6.322], [10.365, 9.515, 14.04], [7.146, 3.866, 5.908], [3.024, 4.051, 10.178], [3.049, 9.792, 10.235], [8.676, 0.06, 9.811], [4.044, 9.528, 14.712], [5.812, 2.971, 5.677], [3.887, 2.422, 19.904], [0.458, 6.372, 23.593], [7.462, 6.371, 23.586], [3.962, 10.253, 22.115], [5.711, 2.417, 23.216], [7.461, 10.255, 22.117], [5.711, 3.888, 21.823], [9.213, 6.416, 21.63], [9.21, 2.417, 23.222], [8.946, 7.003, 14.317], [4.114, 9.269, 18.206], [1.945, 5.13, 17.828], [0.295, 9.205, 18.251], [5.712, 6.415, 21.63], [9.212, 3.888, 21.832], [5.638, 1.609, 19.59], [0.69, 7.558, 19.335], [6.079, 5.613, 17.766], [7.439, 9.529, 17.997], [7.462, 5.002, 22.112], [7.457, 3.565, 23.643], [0.397, 5.113, 19.994], [0.461, 5.004, 22.118], [7.371, 4.066, 18.066], [4.124, -0.084, 19.948], [7.49, 0.117, 19.852], [0.35, 4.036, 18.054], [2.359, 1.244, 19.451], [2.173, 9.859, 18.366], [9.041, 2.692, 17.886], [2.208, 1.168, 21.633], [2.21, 9.141, 21.832], [9.169, 1.43, 19.556], [0.266, -0.003, 19.993], [0.39, 3.165, 16.232], [0.459, 10.255, 22.118], [5.713, 1.165, 21.632], [5.536, 6.462, 19.427], [2.207, 6.419, 21.634], [5.65, 2.908, 17.862], [3.961, 5.003, 22.114], [5.997, 8.333, 18.711], [3.963, 6.37, 23.588], [5.641, 0.333, 17.752], [9.21, 9.139, 21.826], [3.962, 3.562, 23.641], [3.02, 1.638, 17.507], [5.712, 9.137, 21.826], [4.609, 1.871, 16.576], [9.265, 0.226, 17.838], [7.458, 5.518, 19.924], [0.46, 1.122, 23.593], [8.749, 4.008, 13.661], [9.334, 6.509, 19.536], [2.211, 2.417, 23.218], [7.387, 3.886, 15.979], [7.46, 8.813, 23.643], [0.458, 8.815, 23.644], [8.791, 8.271, 18.802], [9.215, 5.29, 17.944], [2.25, 6.171, 19.451], [2.21, 7.667, 23.22], [3.962, 8.812, 23.642], [0.461, 3.565, 23.646], [0.08, 8.123, 16.564], [7.461, 1.122, 23.592], [4.003, 5.264, 20.033], [3.96, 1.12, 23.587], [2.211, 3.889, 21.829], [9.21, 1.168, 21.636], [5.711, 7.665, 23.216], [9.21, 7.666, 23.216], [9.872, 1.686, 16.42], [1.185, 8.177, 11.789], [6.572, 2.46, 13.838], [6.914, 9.133, 12.997], [4.059, 9.021, 16.237], [3.673, 7.458, 18.865], [8.157, 5.754, 12.074], [2.535, 10.016, 14.333], [9.4, 8.423, 15.244], [0.665, 2.415, 19.237], [0.291, 5.112, 14.487], [7.409, 2.718, 19.727], [0.674, 0.396, 16.057], [6.522, 6.389, 15.422], [3.516, 6.038, 13.932]]}, "run_times": ["melt and quench of 2 cells with the learned potential PET-MAD, 64 runs (159 atoms): 1,997 to 5,311 s each on 4 vCPUs (AMD EPYC, Intel Xeon).", "r²SCAN relaxation, 125 runs (159 atoms): 112 to 1,273 s each on 16 vCPUs (AMD EPYC, Intel Xeon).", "HSE06 single point, 4 runs (159 atoms): 459 to 720 s each on 16 vCPUs (AMD EPYC)."]}